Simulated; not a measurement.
{"material": "amorphous SiO₂/largely crystalline HfO₂ with an oxide layer of 75% Sn and 25% Sc", "family": "dipole layers between amorphous silica and largely crystalline hafnia", "design": {"dopant": "Sc", "codopant": "Sn", "share": 75}, "added_cations_1e14_per_cm2": {"Sc": 1.81, "Sn": 5.44}, "method": "Learned potentials made this structure. NEP89 quenched the two films, and PET-MAD relaxed them, and then, with every mass set to 25 u, melted the middle of the stack at 5000 K, held it at 3200 K for 4.5 ps, cooled it to 1400 K in 9 ps and then to 100 K, and relaxed it. r²SCAN at 500 eV (PAW, Γ point, dipole correction) then relaxed it for up to 12 steps, towards 0.12 eV/Å. Atoms tagged 0 stayed where the potentials put them, and those tagged 2 moved as one body. The undoped stacks' and crystalline oxides' values were calculated beforehand in the DFT code, with the same PAW files. A threshold shift is the vacuum step of a blank, which is the same stack with a layer of HfO₂, less this stack's.", "check_against_measurements": "This method missed its check: for six elements, differences between mean shifts were 0.32 V off, where 0.25 was allowed and predicting no change gives 0.44. That supports a large change's direction, and not its size. The other quantities are unchecked. Measured with Sc alone, in other stacks: −0.05 V for a whole film of its oxide, with fixed charge taken out (Adachi et al., ECS Transactions 11(4), 157, 2007). No measured shift was compared for Sn.", "limits": "There is no silicon channel, gate metal or fixed charge, and the layer was put at the interface by hand. The potentials have no explicit long-range electrostatics. PET-MAD's energies favour large dipoles more than r²SCAN's do, so it probably exaggerates differences between layers. The slab's free faces can set its gap. The melt's height is fixed by an assumed volume for each oxide, which the added thickness mostly repeats.", "note": "This is one small glass. Its step scatters from glass to glass by 0.6 to 1.2 V, depending on the layer, so only the mean of many is a prediction. A state's shares are as the DFT code divides it among the atoms, and another division would give other shares.", "zero_of_the_shifts": "The blank only adds HfO₂ to HfO₂, which should shift nothing, yet its vacuum step lies 0.26 ± 0.05 V from that of the stack with no layer, for an unknown cause. So the zero of these shifts is unsure by about that much, and those from the blank were mostly more negative than the measured ones. This layer's mean shift is negative from the blank and positive from the stack with no layer, so the calculation doesn't show which way it moves a threshold.", "threshold_shift_of_all_cells_V": {"mean": -0.063, "standard_error": 0.071, "cells": 120, "mean_from_the_stack_with_no_layer": 0.221}, "r2SCAN": {"vacuum_step_hafnia_less_silica_eV": -2.148, "slab_gap_eV": 2.752, "highest_filled_state_shares": {"O": 0.95, "Si": 0.0, "Hf": 0.03, "Sc": 0.01, "Sn": 0.01}, "lowest_empty_state_shares": {"O": 0.56, "Si": 0.01, "Hf": 0.04, "Sc": 0.01, "Sn": 0.38}, "threshold_shift_V": 0.556, "largest_force_left_eV_per_angstrom": 0.102, "dopants": {"Sc": {"effective_coordination_number": 3.75, "oxygen_bond_angstrom": 1.989, "share_of_its_oxygens_on_Si": 0.25, "share_of_its_oxygens_on_Hf": 0.5}, "Sn": {"effective_coordination_number": 4.63, "oxygen_bond_angstrom": 2.014, "share_of_its_oxygens_on_Si": 0.32, "share_of_its_oxygens_on_Hf": 0.5}}, "Si_O_Si_bridges": 44, "oxygens_on_one_Si": 8, "O_O_bonds": 0}, "structure_from_the_learned_potentials": {"cell_angstrom": [10.5, 10.5, 29.0], "elements": "O O O Si O O Si O O Si Si Si O O Si Si O Si O Si O Si Si Si O O Si O Si O O O Si Si O O Si O O Si O O Si O O O O O O O O O O Si O Si Si O O Si O O O O O O O O Si O O O O O O O Hf Hf Hf Hf Hf Hf O Hf O Hf O O O O Hf O Hf O O O Hf O O Hf O O O O O O Hf Hf O O O O Hf Hf O O O O O O O O O O Hf O O O O O Hf Hf Hf Hf O Hf O Hf O O O O O Hf O O O Sc O O O O O O Sn O O O Sn O Sn Sc Sn Sn Sn O O", "tags": "10010000100000111011110111110010001010000100001011110011000110000111010121122221211111121222112222112211111121212121211121222121221122221212122111111111111111111111111", "positions_angstrom": [[1.495, 10.119, 12.503], [1.394, 6.51, 7.328], [8.62, 4.161, 5.07], [0.507, 6.519, 10.951], [8.257, 10.079, 8.61], [5.277, 7.773, 5.542], [3.845, 8.242, 6.11], [9.301, 0.424, 6.508], [5.092, 8.314, 10.036], [4.896, 7.31, 8.82], [1.675, 0.043, 8.696], [8.517, 4.153, 8.198], [9.757, 8.275, 7.242], [2.667, 0.768, 7.659], [8.276, 10.281, 10.248], [7.108, 2.445, 10.938], [5.754, 2.165, 11.825], [6.628, 7.547, 6.396], [4.249, 5.974, 9.498], [2.798, 0.146, 11.682], [4.074, 2.075, 9.799], [8.044, 5.441, 15.499], [4.367, 3.67, 6.113], [5.529, 9.005, 11.406], [9.648, 9.664, 10.906], [9.842, 5.525, 11.501], [8.313, 5.125, 11.106], [0.562, 7.763, 11.992], [2.022, 5.938, 5.945], [6.277, 7.185, 7.963], [6.893, 9.78, 10.944], [3.202, 4.806, 5.978], [3.911, 0.792, 6.648], [8.727, 9.536, 7.159], [6.518, 2.704, 9.427], [3.847, 7.892, 7.714], [0.102, 9.29, 12.197], [3.892, 2.138, 5.69], [4.679, 3.568, 7.702], [0.535, 7.675, 8.048], [0.061, 2.708, 6.239], [7.905, 3.648, 11.653], [7.195, 4.681, 5.74], [7.486, 8.92, 6.328], [1.434, 8.998, 8.292], [0.747, 5.16, 5.228], [7.128, 6.125, 11.487], [3.81, 9.864, 5.867], [0.09, 7.069, 9.483], [8.242, 1.315, 10.762], [4.966, 9.75, 14.901], [3.12, 1.675, 12.136], [7.202, 4.192, 7.278], [10.064, 4.243, 5.89], [8.506, 3.93, 15.148], [3.589, 5.651, 10.974], [5.148, 2.332, 8.631], [7.341, 6.294, 5.679], [0.371, 0.977, 8.494], [4.223, 2.551, 11.346], [2.272, 0.042, 10.166], [2.702, 7.331, 5.356], [9.688, 4.899, 7.341], [8.979, 2.593, 8.315], [5.714, 4.137, 5.262], [1.967, 5.819, 10.895], [3.936, 4.122, 11.393], [8.315, 5.002, 9.504], [9.943, 1.676, 7.363], [6.106, 8.327, 12.795], [5.21, 1.019, 7.644], [4.222, 9.875, 11.85], [9.956, 0.847, 23.93], [1.142, 9.656, 18.601], [8.195, 9.55, 18.291], [1.207, 3.24, 21.914], [2.959, 4.658, 22.395], [1.207, 1.995, 23.502], [8.212, 7.24, 23.505], [9.874, 5.624, 18.494], [6.459, 4.659, 22.395], [8.199, 2.928, 19.804], [8.164, 6.919, 18.294], [8.211, 8.243, 19.897], [3.097, 9.562, 20.264], [2.953, 0.301, 18.617], [4.806, 6.639, 18.372], [8.218, 8.489, 21.922], [8.237, 4.264, 18.319], [1.208, 5.768, 22.115], [9.959, 9.904, 22.408], [1.21, 8.49, 21.922], [1.24, 3.035, 19.757], [9.922, 7.057, 20.042], [9.962, 8.536, 23.884], [2.958, 8.538, 23.878], [8.208, 1.993, 23.5], [2.956, 3.29, 23.87], [6.496, 7.068, 20.158], [6.515, 5.604, 18.627], [9.957, 3.289, 23.875], [4.707, 0.52, 22.111], [1.479, 1.678, 18.088], [10.076, 9.735, 16.476], [2.907, 1.854, 20.114], [4.961, 4.169, 18.085], [4.711, 8.082, 19.843], [2.922, 5.823, 18.075], [4.71, 5.772, 22.107], [2.964, 4.054, 16.408], [6.456, 3.289, 23.866], [2.908, 4.382, 19.925], [2.956, 9.906, 22.404], [6.364, 0.343, 18.687], [2.963, 6.095, 23.923], [6.431, 4.34, 20.251], [8.21, 0.516, 22.116], [10.019, 4.38, 20.227], [0.848, 4.17, 17.948], [4.826, 9.342, 18.167], [2.958, 0.85, 23.926], [5.009, 4.87, 14.171], [1.206, 0.518, 22.117], [4.705, 3.246, 21.911], [6.458, 9.907, 22.403], [7.233, 8.612, 15.743], [6.46, 6.096, 23.922], [6.433, 9.608, 20.268], [8.214, 3.24, 21.914], [8.21, 5.769, 22.111], [9.97, 0.274, 18.366], [4.649, 2.965, 19.757], [4.706, 1.996, 23.496], [4.711, 7.242, 23.501], [9.959, 6.094, 23.927], [9.96, 4.655, 22.399], [5.966, 2.39, 15.962], [1.21, 7.241, 23.506], [9.903, 1.892, 16.628], [6.461, 8.538, 23.875], [6.458, 1.812, 20.099], [4.709, 8.494, 21.919], [6.456, 0.849, 23.924], [1.172, 8.125, 19.841], [3.221, 7.066, 16.455], [2.772, 10.34, 16.672], [7.877, 1.563, 18.046], [6.779, 9.701, 14.298], [1.183, 1.798, 14.716], [1.081, 6.742, 18.194], [6.67, 5.354, 16.475], [7.64, 6.286, 14.2], [9.304, 6.148, 16.295], [9.823, 9.655, 20.27], [5.005, 4.1, 15.963], [9.755, 9.579, 13.558], [9.947, 1.849, 19.719], [2.915, 7.065, 19.837], [1.312, 2.824, 16.424], [4.248, 6.596, 12.093], [3.953, 8.865, 16.261], [8.774, 8.176, 16.653], [5.967, 6.255, 13.09], [7.928, 2.35, 16.131], [10.182, 0.481, 14.931], [8.163, 0.853, 14.799], [4.684, 1.422, 18.363]]}, "structure_after_r2SCAN": {"cell_angstrom": [10.5, 10.5, 29.0], "elements": "O O O Si O O Si O O Si Si Si O O Si Si O Si O Si O Si Si Si O O Si O Si O O O Si Si O O Si O O Si O O Si O O O O O O O O O O Si O Si Si O O Si O O O O O O O O Si O O O O O O O Hf Hf Hf Hf Hf Hf O Hf O Hf O O O O Hf O Hf O O O Hf O O Hf O O O O O O Hf Hf O O O O Hf Hf O O O O O O O O O O Hf O O O O O Hf Hf Hf Hf O Hf O Hf O O O O O Hf O O O Sc O O O O O O Sn O O O Sn O Sn Sc Sn Sn Sn O O", "tags": "10010000100000111011110111110010001010000100001011110011000110000111010121122221211111121222112222112211111121212121211121222121221122221212122111111111111111111111111", "positions_angstrom": [[1.554, 10.113, 12.496], [1.394, 6.51, 7.328], [8.62, 4.161, 5.07], [0.428, 6.558, 10.962], [8.257, 10.079, 8.61], [5.277, 7.773, 5.542], [3.845, 8.242, 6.11], [9.301, 0.424, 6.508], [5.068, 8.34, 10.019], [4.896, 7.31, 8.82], [1.675, 0.043, 8.696], [8.517, 4.153, 8.198], [9.757, 8.275, 7.242], [2.667, 0.768, 7.659], [8.309, 10.287, 10.242], [7.091, 2.456, 10.943], [5.73, 2.215, 11.838], [6.628, 7.547, 6.396], [4.197, 5.998, 9.493], [2.817, 0.198, 11.665], [4.069, 2.1, 9.802], [7.682, 5.482, 15.534], [4.367, 3.67, 6.113], [5.537, 9.047, 11.357], [9.713, 9.735, 10.88], [9.716, 5.63, 11.53], [8.22, 5.147, 11.107], [0.524, 7.799, 12.006], [2.022, 5.938, 5.945], [6.277, 7.185, 7.963], [6.96, 9.706, 10.94], [3.202, 4.806, 5.978], [3.911, 0.792, 6.648], [8.727, 9.536, 7.159], [6.516, 2.699, 9.43], [3.847, 7.892, 7.714], [0.129, 9.35, 12.193], [3.892, 2.138, 5.69], [4.679, 3.568, 7.702], [0.535, 7.675, 8.048], [0.061, 2.708, 6.239], [7.902, 3.651, 11.658], [7.195, 4.681, 5.74], [7.486, 8.92, 6.328], [1.434, 8.998, 8.292], [0.747, 5.16, 5.228], [6.956, 6.061, 11.481], [3.81, 9.864, 5.867], [0.052, 7.094, 9.482], [8.204, 1.307, 10.79], [4.47, 9.788, 14.827], [3.099, 1.73, 12.141], [7.202, 4.192, 7.278], [10.064, 4.243, 5.89], [8.167, 3.978, 15.202], [3.487, 5.675, 10.942], [5.148, 2.332, 8.631], [7.341, 6.294, 5.679], [0.371, 0.977, 8.494], [4.204, 2.598, 11.339], [2.279, 0.066, 10.161], [2.702, 7.331, 5.356], [9.688, 4.899, 7.341], [8.979, 2.593, 8.315], [5.714, 4.137, 5.262], [1.863, 5.799, 10.886], [3.907, 4.167, 11.387], [8.281, 5.0, 9.506], [9.943, 1.676, 7.363], [5.971, 8.364, 12.792], [5.21, 1.019, 7.644], [4.294, 10.01, 11.791], [9.463, 0.923, 23.904], [0.64, 9.844, 18.612], [7.703, 9.639, 18.247], [0.714, 3.316, 21.888], [2.466, 4.733, 22.369], [0.713, 2.07, 23.476], [7.719, 7.315, 23.479], [9.376, 5.748, 18.496], [5.966, 4.734, 22.368], [7.728, 3.018, 19.781], [7.66, 7.026, 18.268], [7.691, 8.334, 19.868], [2.619, 9.651, 20.228], [2.458, 0.42, 18.593], [4.263, 6.624, 18.371], [7.725, 8.564, 21.896], [7.778, 4.368, 18.336], [0.715, 5.844, 22.089], [9.466, 9.979, 22.382], [0.717, 8.565, 21.896], [0.793, 3.153, 19.726], [9.406, 7.158, 20.049], [9.469, 8.612, 23.858], [2.465, 8.613, 23.852], [7.715, 2.068, 23.474], [2.463, 3.366, 23.844], [5.983, 7.153, 20.118], [6.028, 5.678, 18.6], [9.464, 3.364, 23.849], [4.214, 0.595, 22.085], [1.124, 1.899, 18.039], [9.618, 9.821, 16.457], [2.426, 1.941, 20.132], [4.676, 4.12, 18.031], [4.189, 8.136, 19.804], [2.315, 5.964, 18.0], [4.217, 5.848, 22.081], [2.56, 4.212, 16.412], [5.962, 3.365, 23.84], [2.457, 4.469, 19.836], [2.463, 9.982, 22.378], [5.884, 0.424, 18.663], [2.47, 6.171, 23.897], [5.949, 4.424, 20.241], [7.717, 0.591, 22.09], [9.567, 4.471, 20.209], [0.42, 4.368, 17.897], [4.372, 9.383, 18.116], [2.464, 0.925, 23.9], [4.685, 5.023, 14.193], [0.712, 0.593, 22.091], [4.212, 3.321, 21.885], [5.964, 9.982, 22.377], [6.829, 8.717, 15.652], [5.966, 6.171, 23.896], [5.937, 9.694, 20.241], [7.72, 3.316, 21.888], [7.717, 5.844, 22.085], [9.429, 0.373, 18.32], [4.188, 3.042, 19.728], [4.213, 2.071, 23.47], [4.218, 7.317, 23.475], [9.465, 6.169, 23.901], [9.466, 4.731, 22.373], [5.558, 2.44, 15.81], [0.716, 7.316, 23.48], [9.488, 1.951, 16.621], [5.968, 8.613, 23.849], [6.003, 1.884, 20.072], [4.216, 8.57, 21.893], [5.962, 0.924, 23.898], [0.641, 8.268, 19.813], [2.683, 7.213, 16.448], [2.288, 10.448, 16.648], [7.396, 1.651, 17.991], [6.297, 9.833, 14.255], [0.774, 1.958, 14.706], [0.518, 6.954, 18.151], [6.279, 5.435, 16.455], [7.385, 6.321, 14.208], [8.904, 6.209, 16.353], [9.309, 9.743, 20.241], [4.611, 4.17, 15.946], [9.755, 9.682, 13.524], [9.488, 1.96, 19.64], [2.366, 7.175, 19.783], [0.879, 2.996, 16.387], [4.084, 6.667, 12.059], [3.467, 8.976, 16.227], [8.33, 8.251, 16.609], [5.767, 6.296, 13.063], [7.508, 2.368, 16.058], [9.843, 0.566, 14.92], [7.814, 0.896, 14.713], [4.209, 1.486, 18.358]]}, "run_times": ["melt and quench of 2 cells with the learned potential PET-MAD, 64 runs (167 atoms): 2,119 to 5,516 s each on 4 vCPUs (AMD EPYC, Intel Xeon).", "r²SCAN relaxation, 127 runs (167 atoms): 116 to 1,240 s each on 16 vCPUs (AMD EPYC, Intel Xeon).", "HSE06 single point, 4 runs (167 atoms): 439 to 842 s each on 16 vCPUs (AMD EPYC, Intel Xeon)."]}